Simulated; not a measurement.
{"formula": "CaGaBi2", "space_group": "P4/mmm", "property": "orbital make-up of the electronic states", "method": {"name": "r²SCAN+rVV10, with Löwdin's projections of the states", "program": "our DFT code", "known_error": "In our tests on 61 crystals, our DFT code and VASP agreed within 0.05 eV on a centre and 1 point on a share nine times in ten, but another choice of orbitals often changes a share by 10 to 60% of itself, and typically moves a centre by 0.1 eV, or by 0.3 for an early metal's d and 0.7 for a metal's p."}, "notes": ["Our DFT code projects the states on free atoms' orbitals, made orthogonal by Löwdin's method, and our own script averages over energy, so counts and shares are approximate.", "A shell's centre is the mean energy of the middle 80% of its filled states, over all its element's atoms, and its marks are the means around their 10% and 90% points. Its count includes its share of the bonds, so a formally empty shell has one too.", "Energies are from the Fermi level, and states are counted down to −17 eV. A shell may have gaps between its marks, so its centre is a mean and needn't be a level. Weight in a distant band can pull a mark far out, and the centre too.", "Densities of states are of both spins, and are converged to about 5%, except beside narrow peaks and in dips. Those at the Fermi level are averaged over about 0.1 eV, so beside a steep edge they take in its tail.", "The rest of the states lies in shells that aren't named, such as most elements' outer s, or in no orbital, as between the atoms. Most metals' empty p shells aren't projected on, so their neighbours' counts and shares take in part of that weight.", "The empty d shell of Ca is projected on for the shares, and not for the counts.", "The d shell of Ca is wide enough to take in part of the neighbours' states, so its weight at the Fermi level can be too high.", "These states are calculated without spin–orbit coupling, which would split Bi 6p."], "structure": {"cell": {"a": 4.835, "c": 4.669}, "sites": [["Ca", "1a", 0, 0, 0], ["Ga", "1c", 0.5, 0.5, 0], ["Bi", "2e", 0, 0.5, 0.5]], "relaxed_in": "r²SCAN+rVV10", "starting_structure": "a calculated one from the Alexandria database"}, "values": {"filled_shells": {"Ga 4s": {"electrons_per_atom": 1.7, "centre_eV": -5.28, "lower_mark_eV": -7.2, "upper_mark_eV": -1.1}, "Ga 4p": {"electrons_per_atom": 1.9, "centre_eV": null, "lower_mark_eV": null, "upper_mark_eV": -0.8}, "Bi 6s": {"electrons_per_atom": 1.8, "centre_eV": -10.95, "lower_mark_eV": -12.4, "upper_mark_eV": -6.1}, "Bi 6p": {"electrons_per_atom": 3.5, "centre_eV": -2.75, "lower_mark_eV": -6.1, "upper_mark_eV": -0.7}}, "states_at_the_fermi_level_per_eV_per_atom": 0.36, "mean_states_per_eV_per_atom_in_ranges_from_the_fermi_level": {"−1.5 to 0 eV": 0.45, "−0.3 to 0 eV": 0.36, "0 to 0.3 eV": 0.35, "0 to 1.5 eV": 0.46}, "shares_at_the_fermi_level_percent": {"Bi 6p": 57, "Ca 3d": 15, "Ga 4p": 14, "Ga 4s": 6, "Bi 6s": 4, "the rest": 4}, "states_at_the_fermi_level_per_eV_per_atom_of_its_element": {"Ca 3d": 0.21, "Ga 4s": 0.085, "Ga 4p": 0.2, "Bi 6s": 0.031, "Bi 6p": 0.4}}, "ground_state": {"method": "r²SCAN+rVV10", "program": "our DFT code", "energy_above_hull_meV_per_atom": 105, "magnetic_order": "none"}, "notes_on_the_results": {"notes": ["Part of Ga 4p lies far down, among the s bands, which pull its lower mark down to −10.6 eV, and can pull its centre too, which comes out at −3.27 eV, so neither is given as a value.", "Within 1.5 eV of the Fermi level the density of states, per eV and atom and averaged over about 0.1 eV, is highest (0.65) at −1.00 eV. Within 1.5 eV of the Fermi level it is lowest (0.34) at +0.05 eV."]}, "run_times": {"this_property": ["Our DFT code, r²SCAN+rVV10 single point with density of states, 2 runs (4 atoms, 8×8×8 k-mesh, 14×14×14 k-mesh for the density of states): 26 to 27 s each on 4 vCPUs (AMD EPYC).", "Of these, the runs added for the analysis of the shells (methods run: r²SCAN+rVV10) used 1.7 vCPU-minutes.", "Of these, the runs added for the analysis of the Fermi level (methods run: r²SCAN+rVV10) used 1.8 vCPU-minutes.", "A calculation may also rest on runs that weren't added for it."]}}